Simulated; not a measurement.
{"formula": "Zn2InO2(PO4)", "space_group": "C2/c", "property": "orbital make-up of the electronic states", "method": {"name": "r²SCAN, with Löwdin's projections of the states", "program": "our DFT code", "known_error": "In our tests on 61 crystals, our DFT code and VASP agreed within 0.05 eV on a centre and 1 point on a share nine times in ten, but another choice of orbitals often changes a share by 10 to 60% of itself, and typically moves a centre by 0.1 eV, or by 0.3 for an early metal's d and 0.7 for a metal's p."}, "notes": ["Our DFT code projects the states on free atoms' orbitals, made orthogonal by Löwdin's method, and our own script averages over energy, so counts and shares are approximate.", "A shell's centre is the mean energy of the middle 80% of its filled states, over all its element's atoms, and its marks are the means around their 10% and 90% points. Its count includes its share of the bonds, so a formally empty shell has one too.", "What a shell has below the lowest energy that is counted, as in the 2s bands of N, O and F, is left out, so its count can be short.", "In our tests against measurement (in arXiv:1505.05245 and arXiv:2007.11150), r²SCAN put the d states of Zn and Cd 1.6 to 3.2 eV too high.", "Energies are from the valence-band top, and states are counted down to −12 eV, or −17 for Zn 3d and In 5s. A shell may have gaps between its marks, so its centre is a mean and needn't be a level. Weight in a distant band can pull a mark far out, and the centre too.", "The shares of the highest filled and the lowest empty state are means over any states that are degenerate with them. Those within 0.3 eV can differ, since a flatter band nearby can outweigh that state.", "These states are calculated without spin–orbit coupling, which would split In 5p.", "The remaining notes are on the crystal's structure and ground state.", "The gap in r²SCAN is typically 20 to 30% too narrow, by our tests."], "caution": "Some of these results are doubtful; see the notes after them.", "structure": {"cell": {"a": 11.473, "b": 6.41, "c": 6.545, "beta": 105.05}, "sites": [["Zn", "8f", 0.2326, 0.0837, 0.1397], ["In", "4e", 0, 0.8083, 0.25], ["P", "4e", 0, 0.3308, 0.25], ["O", "8f", 0.039, 0.1817, 0.0942], ["O", "8f", 0.1018, 0.4732, 0.3688], ["O", "8f", 0.1861, 0.1319, 0.8147]], "relaxed_in": "r²SCAN", "starting_structure": "a calculated one from the Alexandria database"}, "values": {"filled_shells": {"Zn 3d": {"electrons_per_atom": 9.9, "centre_eV": -4.05, "lower_mark_eV": -5.1, "upper_mark_eV": -2.0}, "In 5s": {"electrons_per_atom": 0.6, "centre_eV": -5.21, "lower_mark_eV": -7.7, "upper_mark_eV": -1.8}, "In 5p": {"electrons_per_atom": 0.7, "centre_eV": -4.28, "lower_mark_eV": -7.4, "upper_mark_eV": -1.5}, "P 3p": {"electrons_per_atom": 1.0, "centre_eV": -5.61, "lower_mark_eV": -6.6, "upper_mark_eV": -2.9}, "O 2p": {"electrons_per_atom": 5.1, "centre_eV": -2.94, "lower_mark_eV": -6.4, "upper_mark_eV": -0.6}}, "shares_within_0.3_eV_of_the_valence_band_top_percent": {"O 2p": 78, "Zn 3d": 18, "the rest": 3}, "shares_within_0.3_eV_of_the_conduction_band_bottom_percent": {"In 5s": 27, "O 2p": 7, "In 5p": 1, "the rest": 65}, "shares_of_the_highest_filled_state_percent": {"O 2p": 78, "Zn 3d": 19, "the rest": 3}, "shares_of_the_lowest_empty_state_percent": {"In 5s": 27, "O 2p": 3, "the rest": 69}}, "ground_state": {"method": "r²SCAN", "program": "our DFT code", "energy_above_hull_meV_per_atom": 36, "magnetic_order": "none"}, "notes_on_the_results": {"notes": ["The rest of the states lies in shells that aren't named, such as most elements' outer s, or in no orbital, as between the atoms. At the conduction-band bottom it is so large that the named shells are a poor description. Most metals' empty p shells aren't projected on, so their neighbours' counts and shares take in part of that weight."]}, "run_times": {"this_property": ["Our DFT code, r²SCAN single point with density of states (20 atoms, 100 k-points, 900-point k-mesh for the density of states): 37 s on 16 vCPUs (AMD EPYC)."]}}